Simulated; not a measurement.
{"material": "La(111) on TiN(001) (rock salt structure)", "family": "metal films on conducting carbides and nitrides", "design": {"metal": "La(111)", "substrate": "TiN(001)"}, "interface": "La(111) on TiN(001) (rock salt structure)", "metal_structure": "fcc", "model": "A clean film on a clean face, at 0 K. It is strained to a common cell with at least six of its atoms to a layer, and never to a smaller one or a multiple of that, even where the two lattices match, so it usually meets the face at many different sites. The work of adhesion is the work to part them, or twice the metal's surface energy if that is less. The contact angle follows from it by the Young–Dupré equation.", "method": "r²SCAN+rVV10 with PAW at 450 eV, in the DFT code. The learned potential PET-MAD searched for the face's reconstruction and the film's placing, and DFT relaxed the lowest that it found, with the ceramic's lower half held and the film's outer layers rigid. There is no dipole correction. Each material's crystal and surface energy, and an insulator's band edges, were calculated once beforehand, and aren't among this design's timed runs.", "check_against_measurements": {"summary": "The work of adhesion was compared with published wetting, mostly read at second hand (Samsonov 1980, Xiao 1996, Nicholas 1998, Frage 2002, and others). Nearly all is of liquid drops, whose works were divided by 0.78, the median ratio of the liquids' measured tensions to the calculated surface energies. Only six pairs on these crystals were scored, too few for a verdict. Changes between Ag, Cu, Co and Ni on TiN were 0.89 J/m² off, against 1.68 for predicting none. The one change of substrate was 2.7 J/m² off, against a single doubtful angle for Co on ZrN, so the least change is supported only for a change of metal. On TiN and TiC, Ag, Cu, Co and Sn came out 0.5 to 1.2 J/m² too high. Pairs that reacted in the laboratory or were disputed were left out, though some are allowed here, such as Co on TiC. The angle was not scored, and the height is unchecked. Those six are all on the rock salt structure. Two that were found later, Cu on Mo₂C and Ag on Ti₂SnC, were missed by 0.1 and 0.2 J/m². The second was calculated to wet fully, so its value is just twice silver's surface energy. The other structures are unchecked, as are films of Sb, Bi and compounds.", "properties": {"work of adhesion": {"bar": "missed, with an error in a change of 1.30 J/m² where at most 0.45 was allowed, on 4 independent changes where 8 were needed", "least_change_taken_as_resolved": "1.5 J/m²"}}}, "known_limit": "The work to part is the strained film's, while the metal's surface energy is the unstrained one. The contact angle, the cap on the work of adhesion and any interface energy therefore mix the two, and may be biased where the strain changes the film's area by over 5%, as it does in this cell. The size of that bias wasn't calculated.", "work_of_adhesion_J_per_m2": 1.7, "work_to_part_J_per_m2": 1.97, "work_to_part_before_sides_relax_J_per_m2": 2.27, "work_to_part_by_PET_MAD_J_per_m2": 1.54, "contact_angle_degrees": 0, "metal_surface_energy_J_per_m2": 0.85, "ceramic_surface_energy_mean_of_both_faces_J_per_m2": 1.86, "first_layer_above_highest_ceramic_atom_angstrom": 2.55, "first_layer_to_nearest_ceramic_atom": {"La–Ti": {"least_angstrom": 3.12, "mean_angstrom": 3.27}, "La–N": {"least_angstrom": 2.61, "mean_angstrom": 2.66}}, "area_angstrom2": 89.3, "film_principal_strains": [0.0097, -0.0673], "angle_as_laid_between_film_shortest_in_plane_bond_and_face_shortest_repeat_degrees": 0.0, "k_mesh": [4, 2, 1], "structure_relaxed_by_PET_MAD": {"cell_angstrom": [[5.975, 0.0, 0.0], [0.0, 14.938, 0.0], [0.0, 0.0, 29.499]], "elements": ["Ti", "Ti", "Ti", "Ti", "Ti", "Ti", "Ti", "Ti", "Ti", "Ti", "N", "N", "N", "N", "N", "N", "N", "N", "N", "N", "Ti", "Ti", "Ti", "Ti", "Ti", "Ti", "Ti", "Ti", "Ti", "Ti", "N", "N", "N", "N", "N", "N", "N", "N", "N", "N", "Ti", "Ti", "Ti", "Ti", "Ti", "Ti", "Ti", "Ti", "Ti", "Ti", "N", "N", "N", "N", "N", "N", "N", "N", "N", "N", "Ti", "Ti", "Ti", "Ti", "Ti", "Ti", "Ti", "Ti", "Ti", "Ti", "N", "N", "N", "N", "N", "N", "N", "N", "N", "N", "La", "La", "La", "La", "La", "La", "La", "La", "La", "La", "La", "La", "La", "La", "La", "La", "La", "La", "La", "La", "La", "La", "La", "La", "La", "La", "La", "La", "La", "La", "La", "La"], "positions_angstrom": [[1.494, 1.493, 5.66], [1.494, 4.481, 5.66], [1.494, 7.469, 5.66], [1.494, 10.456, 5.66], [1.494, 13.444, 5.66], [4.481, 1.493, 5.66], [4.481, 4.481, 5.66], [4.481, 7.469, 5.66], [4.481, 10.456, 5.66], [4.481, 13.444, 5.66], [5.975, 2.987, 5.5], [5.975, 5.975, 5.5], [5.975, 8.963, 5.5], [5.975, 11.95, 5.5], [5.975, 14.938, 5.5], [2.987, 2.987, 5.5], [2.987, 5.975, 5.5], [2.987, 8.963, 5.5], [2.987, 11.95, 5.5], [2.987, 14.938, 5.5], [0.0, 0.0, 7.657], [0.0, 2.988, 7.657], [0.0, 5.975, 7.657], [0.0, 8.963, 7.657], [0.0, 11.95, 7.657], [2.988, 0.0, 7.657], [2.988, 2.988, 7.657], [2.988, 5.975, 7.657], [2.988, 8.963, 7.657], [2.988, 11.95, 7.657], [1.494, 1.494, 7.657], [1.494, 4.481, 7.657], [1.494, 7.469, 7.657], [1.494, 10.457, 7.657], [1.494, 13.444, 7.657], [4.481, 1.494, 7.657], [4.481, 4.481, 7.657], [4.481, 7.469, 7.657], [4.481, 10.457, 7.657], [4.481, 13.444, 7.657], [1.492, 1.486, 9.784], [1.493, 4.485, 9.773], [1.493, 7.484, 9.769], [1.492, 10.464, 9.752], [1.492, 13.441, 9.788], [4.479, 1.504, 9.785], [4.48, 4.481, 9.751], [4.48, 7.462, 9.77], [4.481, 10.461, 9.773], [4.48, 13.46, 9.786], [0.006, 2.988, 9.783], [0.005, 5.977, 9.782], [-0.003, 8.964, 9.781], [-0.005, 11.954, 9.783], [0.0, 0.002, 9.81], [2.983, 2.988, 9.782], [2.984, 5.977, 9.782], [2.993, 8.964, 9.782], [2.994, 11.954, 9.784], [2.988, 0.002, 9.81], [5.975, 14.946, 11.871], [5.994, 3.006, 11.813], [5.989, 5.98, 11.806], [5.964, 8.961, 11.806], [5.959, 11.94, 11.813], [2.988, 14.94, 11.869], [2.97, 3.003, 11.812], [2.976, 5.983, 11.806], [3.002, 8.963, 11.806], [3.006, 11.938, 11.814], [1.494, 1.486, 11.932], [1.495, 4.499, 11.957], [1.495, 7.502, 11.902], [1.496, 10.456, 11.942], [1.495, 13.408, 11.926], [4.482, 1.535, 11.925], [4.484, 4.486, 11.944], [4.483, 7.441, 11.903], [4.484, 10.444, 11.958], [4.483, 13.458, 11.932], [7.468, 16.279, 14.642], [4.48, 13.608, 14.641], [7.47, 19.478, 14.637], [4.48, 17.257, 14.532], [7.47, 22.96, 14.54], [4.482, 21.864, 14.537], [7.47, 27.572, 14.536], [4.481, 25.338, 14.637], [4.429, 15.864, 17.871], [7.39, 14.033, 17.863], [4.409, 19.594, 17.706], [7.446, 17.804, 17.912], [4.407, 23.375, 17.865], [7.418, 21.442, 17.878], [4.461, 26.998, 17.913], [7.415, 25.256, 17.706], [6.696, 15.904, 20.98], [3.709, 14.037, 20.98], [6.696, 19.639, 20.98], [3.709, 17.772, 20.98], [6.696, 23.373, 20.98], [3.709, 21.506, 20.98], [6.696, 27.108, 20.98], [3.709, 25.241, 20.98], [8.688, 15.904, 23.999], [5.7, 14.037, 23.999], [8.688, 19.639, 23.999], [5.7, 17.772, 23.999], [8.688, 23.373, 23.999], [5.7, 21.506, 23.999], [8.688, 27.108, 23.999], [5.7, 25.241, 23.999]]}, "structure_relaxed_by_DFT": {"cell_angstrom": [[5.975, 0.0, 0.0], [0.0, 14.938, 0.0], [0.0, 0.0, 29.499]], "elements": ["Ti", "Ti", "Ti", "Ti", "Ti", "Ti", "Ti", "Ti", "Ti", "Ti", "N", "N", "N", "N", "N", "N", "N", "N", "N", "N", "Ti", "Ti", "Ti", "Ti", "Ti", "Ti", "Ti", "Ti", "Ti", "Ti", "N", "N", "N", "N", "N", "N", "N", "N", "N", "N", "Ti", "Ti", "Ti", "Ti", "Ti", "Ti", "Ti", "Ti", "Ti", "Ti", "N", "N", "N", "N", "N", "N", "N", "N", "N", "N", "Ti", "Ti", "Ti", "Ti", "Ti", "Ti", "Ti", "Ti", "Ti", "Ti", "N", "N", "N", "N", "N", "N", "N", "N", "N", "N", "La", "La", "La", "La", "La", "La", "La", "La", "La", "La", "La", "La", "La", "La", "La", "La", "La", "La", "La", "La", "La", "La", "La", "La", "La", "La", "La", "La", "La", "La", "La", "La"], "positions_angstrom": [[1.494, 1.493, 5.66], [1.494, 4.481, 5.66], [1.494, 7.469, 5.66], [1.494, 10.456, 5.66], [1.494, 13.444, 5.66], [4.481, 1.493, 5.66], [4.481, 4.481, 5.66], [4.481, 7.469, 5.66], [4.481, 10.456, 5.66], [4.481, 13.444, 5.66], [5.975, 2.987, 5.5], [5.975, 5.975, 5.5], [5.975, 8.963, 5.5], [5.975, 11.95, 5.5], [5.975, 14.938, 5.5], [2.987, 2.987, 5.5], [2.987, 5.975, 5.5], [2.987, 8.963, 5.5], [2.987, 11.95, 5.5], [2.987, 14.938, 5.5], [0.0, 0.0, 7.657], [0.0, 2.988, 7.657], [0.0, 5.975, 7.657], [0.0, 8.963, 7.657], [0.0, 11.95, 7.657], [2.988, 0.0, 7.657], [2.988, 2.988, 7.657], [2.988, 5.975, 7.657], [2.988, 8.963, 7.657], [2.988, 11.95, 7.657], [1.494, 1.494, 7.657], [1.494, 4.481, 7.657], [1.494, 7.469, 7.657], [1.494, 10.457, 7.657], [1.494, 13.444, 7.657], [4.481, 1.494, 7.657], [4.481, 4.481, 7.657], [4.481, 7.469, 7.657], [4.481, 10.457, 7.657], [4.481, 13.444, 7.657], [1.498, 1.481, 9.768], [1.497, 4.484, 9.756], [1.497, 7.481, 9.764], [1.496, 10.462, 9.744], [1.497, 13.439, 9.774], [4.485, 1.5, 9.773], [4.484, 4.476, 9.744], [4.485, 7.457, 9.764], [4.485, 10.454, 9.756], [4.485, 13.457, 9.769], [0.008, 2.987, 9.778], [0.005, 5.975, 9.783], [0.001, 8.963, 9.783], [-0.001, 11.952, 9.778], [0.004, 0.0, 9.804], [2.986, 2.987, 9.778], [2.989, 5.975, 9.783], [2.993, 8.964, 9.783], [2.995, 11.951, 9.778], [2.991, -0.0, 9.804], [5.982, 14.938, 11.851], [5.996, 2.995, 11.8], [5.985, 5.974, 11.803], [5.975, 8.961, 11.802], [5.964, 11.943, 11.802], [2.994, 14.938, 11.851], [2.977, 2.995, 11.801], [2.987, 5.977, 11.802], [2.998, 8.964, 11.802], [3.007, 11.943, 11.801], [1.5, 1.477, 11.924], [1.499, 4.495, 11.936], [1.499, 7.5, 11.901], [1.497, 10.463, 11.978], [1.499, 13.407, 11.915], [4.487, 1.531, 11.916], [4.485, 4.474, 11.978], [4.486, 7.439, 11.901], [4.487, 10.444, 11.937], [4.487, 13.462, 11.924], [7.5, 16.173, 14.568], [4.507, 13.709, 14.57], [7.499, 19.549, 14.545], [4.507, 17.356, 14.48], [7.491, 22.963, 14.508], [4.503, 21.857, 14.509], [7.493, 27.468, 14.481], [4.511, 25.27, 14.546], [4.405, 15.788, 17.935], [7.395, 14.128, 17.928], [4.428, 19.607, 17.755], [7.498, 17.793, 17.92], [4.474, 23.388, 17.952], [7.464, 21.466, 17.954], [4.51, 27.063, 17.918], [7.403, 25.236, 17.755], [6.56, 15.887, 20.881], [3.573, 14.019, 20.881], [6.56, 19.621, 20.881], [3.573, 17.754, 20.881], [6.56, 23.356, 20.881], [3.573, 21.488, 20.881], [6.56, 27.09, 20.881], [3.573, 25.223, 20.881], [8.552, 15.887, 23.9], [5.564, 14.019, 23.9], [8.552, 19.621, 23.9], [5.564, 17.754, 23.9], [8.552, 23.356, 23.9], [5.564, 21.488, 23.9], [8.552, 27.09, 23.9], [5.564, 25.223, 23.9]]}, "work_of_adhesion_is_capped": "The calculated work to part is larger than the metal's own work of cohesion, so the work of adhesion is the latter. The work to part is the interface's, and a margin of under about 0.1 J/m² doesn't settle which would break first.", "run_times": ["search of a film's placings with PET-MAD (112 atoms): 71 s on 16 vCPUs (AMD EPYC).", "r²SCAN+rVV10 relaxation of a slab, 5 runs (32 to 112 atoms): 86 to 804 s each on 16 vCPUs (AMD EPYC, Intel Xeon)."]}